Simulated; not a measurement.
{"formula": "Sr2GaBiSb", "space_group": "Pmmn", "property": "Bader charges", "method": {"name": "r²SCAN+rVV10, with Bader's analysis of the density", "program": "our DFT code", "known_error": "In our tests on over 100 crystals, our DFT code's and VASP's mean charges of an element differed by 0.01 e in the median, and by about 0.3 e at most, in perchlorates, where our DFT code's match a calculation with all the electrons."}, "notes": ["A Bader charge is not an oxidation state: in a salt it's usually smaller, and in an alloy it also counts how the atoms share the space.", "Our own script averages the atoms' charges, and gives any maximum of the density on a bond between two like atoms of a non-metal or metalloid to those atoms.", "Electrons between the atoms, as in an electride, count as an atom's unless the density has a maximum there.", "The values leave out spin–orbit coupling."], "structure": {"origin_choice": 2, "cell": {"a": 4.988, "b": 8.501, "c": 7.897}, "sites": [["Sr", "4e", 0.25, 0.5068, 0.2302], ["Ga", "2a", 0.25, 0.25, 0.5702], ["Bi", "2b", 0.25, 0.75, 0.5893], ["Sb", "2a", 0.25, 0.25, 0.9036]], "relaxed_in": "r²SCAN+rVV10", "starting_structure": "a calculated one from the Alexandria database"}, "values": {"mean_charges_e": {"Sr": 1.4, "Ga": -0.21, "Bi": -1.05, "Sb": -1.55}, "mean_basin_volumes_Å3": {"Sr": 21.6, "Ga": 25.2, "Bi": 46.7, "Sb": 52.4}}, "ground_state": {"method": "r²SCAN+rVV10", "program": "our DFT code", "energy_above_hull_meV_per_atom": 79, "magnetic_order": "none"}, "notes_on_the_results": {"notes": ["The remaining notes are on the crystal's structure and ground state.", "The crystal's relaxation began in space group P2_1/m with 10 atoms in the primitive cell, and ended within 0.03 Å of the higher symmetry of space group Pmmn."]}, "run_times": {"this_property": ["Our DFT code, r²SCAN+rVV10 single point with Bader charges (10 atoms, 280 k-points): 17 s on 16 vCPUs (AMD EPYC)."]}}